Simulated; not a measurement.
{"formula": "TaW2", "space_group": "C2/m", "property": "optical response and colour of a metal", "method": {"name": "r²SCAN", "program": "dft", "known_error": "In our tests on 21 metals, its reflectance near 633 nm missed the measured one by 4 percentage points in the median, but by 19 to 28 in copper, TiN and AuAl₂, and in an earlier test by 38 in VN."}, "notes": ["The spectrum is that of independent particles, without local fields or spin–orbit coupling. The free electrons' damping isn't calculated, but taken as 0.1 eV. The transitions between bands are smeared by 0.1 eV, and their lifetimes, which would smooth peaks and dips, are left out.", "A reflectance is a flat surface's at normal incidence, and the colour is that of its mirror reflection in daylight. They and ε are means over polarisations. The film is free-standing and has that mean ε, and the sunlight is AM1.5G. The sphere is far smaller than the wavelength, and a value for a range is a mean over photon energy.", "The lowest plasmon is taken as the first energy at which ε₁ rises through zero with an ε₂ under 2, or under 5 if that zero is sharp."], "caution": "The crystal's structure or ground state is in some doubt; see the notes after the results.", "structure": {"cell": {"a": 10.163, "b": 3.196, "c": 6.43, "beta": 108.78}, "sites": [["Ta", "4i", 0.1644, 0, 0.0854], ["W", "4i", 0.1647, 0, 0.5798], ["W", "4i", 0.4998, 0, 0.2558]], "relaxed_in": "r²SCAN", "starting_structure": "a calculated one from the Alexandria database"}, "values": {"unscreened_plasma_energy_of_free_electrons_eV": 6.51, "least_unscreened_plasma_energy_over_polarisations_eV": 6.05, "polarisation_of_plasmon_and_onset": "in the direction in which the crystal conducts best", "lowest_plasmon_eV": null, "interband_onset_eV": null, "reflectance_percent": {"450 nm": 52, "550 nm": 53, "633 nm": 57, "650 nm": 58}, "permittivity_at_633_nm": {"ε1": -1.8, "ε2": 23}, "interband_ε2": {"0.5 eV": 68, "0.75 eV": 42, "1 eV": 31, "1.25 eV": 30, "1.5 eV": 27, "2 eV": 22, "3 eV": 19, "5 eV": 18}, "plasmonic_quality_−ε1/ε2_at_633_nm": 0.08, "colour_CIELAB": {"L*": 78, "a*": 2, "b*": 2, "C*": 3}, "sunlight_absorbed_by_an_opaque_piece_percent": 37, "daylight_through_a_10_nm_film_percent": 21, "width_of_hyperbolic_range_eV": 0.0, "absorption_of_a_small_sphere_in_water_um2_per_um3": {"400 to 700 nm": 12, "700 to 1350 nm": 4.6}, "mean_interband_ε2_from_800_to_2500_nm": 36}, "ground_state": {"method": "r²SCAN", "program": "dft", "energy_above_hull_meV_per_atom": 24, "magnetic_order": "none"}, "notes_on_the_results": {"notes": ["The free electrons' plasma energy is 6.51 eV (6.8 along b, 6.7 perpendicular to the ab plane and 6.1 along a). The plasmon is given for light polarised in the direction in which the crystal conducts best. That polarisation's ε₁ first rises through zero at 2.11 eV, but with an ε₂ of 20 that is too damped to count as a plasmon. That polarisation has no plasmon up to 24 eV.", "Up to 8 eV, the mean ε₂ of the transitions between bands has a local peak of 22 at 5.4 eV. For light polarised in the direction in which the crystal conducts best, the ε₂ of the transitions between bands is already over 1 at 0.3 eV, the lowest energy that is looked at, so no onset is given.", "At 633 nm, depending on the polarisation, the reflectance runs from 56 to 58%, a contrast of 2 points.", "The absorption of a small sphere of it in water has no strong, clear peak between 0.5 and 5 eV, but rises to 25 μm² per μm³ by 5 eV. The sphere's plasmon needs ε₁ near −3.5 and a small ε₂.", "From 5.29 eV to 5.40 eV, ε₁ is negative for one polarisation and positive for another, and that is the widest of several such stretches. But to count as hyperbolic it has to be larger in size than ε₂ in both, and no such range is 0.05 eV wide. Within that stretch it comes nearest at 5.35 eV, where ε is −0.90 + 21i along a and 1.1 + 22i perpendicular to the ab plane.", "The remaining notes are on the crystal's structure and ground state.", "The crystal lies 24 meV per atom above another structure of this formula, one from OQMD in space group I4/mmm."]}, "run_times": {"this_property": ["r²SCAN single point with independent-particle optics (6 atoms, 756 k-points, 103 bands, k·p interpolation between the k-points): 3.6 min on 4 vCPUs (Intel Xeon)."]}}